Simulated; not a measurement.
{"film": "amorphous silicon oxycarbide with 9% C and no H", "gas": "H₂O", "bond": "Si–C", "reaction": "Si–C + H₂O → Si–OH + H–C", "method": "Plane-wave PAW DFT in VASP 6.6.1, at Γ, in fixed periodic cells with one molecule and no spin. The learned potential PET-MAD, with D3(BJ), proposed paths from each bond's roomiest sides, chose the bonds that DFT repeats, and chose the optimiser's steps. r²SCAN+rVV10 converged every minimum and saddle on its own forces at 400 eV, and relaxed down both sides of each saddle. Vibrations, and the energies that an outcome or a doubt quotes, are also at those settings. The other energies are single points at those structures, at 600 eV and with harder PAW datasets for most non-metals, in r²SCAN+rVV10, r²SCAN, rev-vdW-DF2 and PBE0-D3(BJ), of which the last three may prefer other structures. The top and the products were also tried as a triplet and with opposed spins, in r²SCAN+rVV10.", "cells": "The film is modelled by 5 periodic cells, with no surface, which were chosen from 12 for a low energy and a wide gap. Each was built from chosen groups, with no dangling bond, by Wooten, Winer and Weaire's bond switching on our own rough springs, at a chosen 2.3 g/cm³, so its chemistry is assumed, and a deposited film has more defects. The learned potential PET-MAD-S 1.6 then relaxed each, with or without a brief anneal, and kept whichever of 50 or more local disturbances lowered it, and r²SCAN+rVV10 relaxed it to zero stress. This record uses 3 of them, with their atoms relaxed again in VASP.", "atoms_in_a_cell": {"Si": 42, "C": 10, "O": 64}, "check_against_measurements": "These reactions missed our check against the literature, which is thin, and covers only H₂O and H₂ at Si–O, Ge–O, Si–Si and Si–N. With zero-point energies, r²SCAN+rVV10's lowest energies of reaction were 0.5 to 1.6 eV under four measured enthalpies, in silica, a sodium silicate and amorphous silicon, with one sign right. That mean error of 1.1 eV, or 530% of their size, misses both our first mark of 35% and the looser 0.3 eV that replaced it. Looking afterwards, we found each measured value between our lowest and typical ones, so these quickly made cells' most strained bonds are probably weaker than those that such measurements see. Only two of three measured orders were right, as H₂ came out harder to free from silicon than from its nitride. Two barriers met their mark of 25% on average, which says little: H₂'s release from silicon was 36% too high, and SiO₂'s typical barrier for H₂O matched a value that a model only extrapolates from the growth of cracks.", "known_errors": "In 14 such reactions of small molecules, all four functionals put the top too low against CCSD(T), by 0.16 to 0.23 eV on average (12 to 18%). So their agreement doesn't bound the error, and a rate may be 10³ to 10⁴ times too high at 25 °C, though tunnelling would raise the true one. Their energies of reaction were 0.03 to 0.05 eV off (4 to 8%). At 26 bonds in films, none of them a sulphide or selenide, our second DFT code agreed in r²SCAN+rVV10 to about 0.01 eV (1 to 2%). So did a 2×2×2 mesh, but for In₂O₃ and silicon's Si–Si, where it was 0.05 to 0.08 eV higher (3 to 13%). The search can miss the molecule's lowest pose near a bond, which leaves a barrier too low. The rest is by the learned potential. In a cell twice as wide, tops moved by 0.05 eV on average (3%) and products by 0.08 eV (13%), mostly down. The choice of random bonds leaves a typical value unsure by about 0.2 eV (11% of a top, and 27% of an energy of reaction), and a lowest value depends on these cells' few most strained bonds. In eight cases of silicon's compounds with no metal, a search with twice the effort moved no lowest or median top or energy of reaction by over 0.07 eV (7% of their mean size).", "definitions": "The molecule H–Y splits across one of the film's bonds M–X, to give M–Y and X–H. Here M is Si, X is C, and Y is the molecule's O. Energies over the free gas include the strain of making room in a cell of fixed volume, which a surface would spare, and which can outweigh the bonds' own energies in a dense film or for a large molecule. The molecule reacts alone, inside the film. A second molecule, a surface, a charge or a radical can lower the barrier greatly. Other reactions, as where H goes to an atom that isn't bonded to M, weren't searched, and may be easier or end lower. These products too may lie lower once they have moved further apart. The top is the path's highest saddle, and the barrier counts from the lowest minimum found before it, which is usually the intact molecule near the bond or bound to M. Its way through the film to that minimum isn't included, and may be the slower step. The potential also proposed other forms of the molecule and of the products near the path's two ends, and the ways between those and the path weren't followed. The energy of reaction is that of the products' lowest form found. Where the film relaxed lower once the gas was taken away, energies count from that. Rates are for one bond, by harmonic transition-state theory, with no tunnelling or back reaction. Only the molecule, M, X and X's own H vibrate, none more softly than 60 cm⁻¹. A prefactor goes with the barrier as given, and so holds the zero-point term. The rate at 1 bar is the rate once there times the chance that a molecule is there, in equilibrium with an ideal gas, and free energies have each gas at 1 bar. The film needn't last at these temperatures.", "search": "The cells have 120 such bonds. The potential searched 24 at random, and 24 more whose tops or products were their cell's lowest in a quicker look at the rest. At the random ones it found a saddle at 19, products that didn't last at 3 and other bonds reacting too or instead at 2. Those counts aren't DFT's.", "summary_eV": {"the lowest top over the free gas": {"r²SCAN+rVV10": 0.3, "r²SCAN": 0.52, "rev-vdW-DF2": 0.41, "PBE0-D3(BJ)": 0.4}, "the barrier at the bond with the lowest top": {"r²SCAN+rVV10": 0.74, "r²SCAN": 0.77, "rev-vdW-DF2": 0.8, "PBE0-D3(BJ)": 0.76}, "the lowest energy of reaction": {"r²SCAN+rVV10": -2.11, "r²SCAN": -1.92, "rev-vdW-DF2": -1.7, "PBE0-D3(BJ)": -2.01}, "a typical top over the free gas": {"r²SCAN+rVV10": 2.34, "r²SCAN": 2.58, "rev-vdW-DF2": 2.42, "PBE0-D3(BJ)": 2.51, "note": "It's over 3 bonds."}, "a typical barrier": {"r²SCAN+rVV10": 2.41, "r²SCAN": 2.41, "rev-vdW-DF2": 2.31, "PBE0-D3(BJ)": 2.43, "note": "It's over 3 bonds."}, "a typical energy of reaction": {"r²SCAN+rVV10": 0.58, "r²SCAN": 0.81, "rev-vdW-DF2": 0.72, "PBE0-D3(BJ)": 0.74, "note": "It's over 3 bonds."}}, "methods_agree_on": {"the sign of the lowest energy of reaction": true, "the sign of a typical energy of reaction": true, "the order of the bonds' tops": false, "the order of their energies of reaction": true}, "bonds": [{"cell": 1, "atoms_M_and_X": [6, 43], "chosen_for": "being typical", "outcome": "The path has one saddle. The products' lowest form is 0.20 eV under the path's own end.", "over_the_free_gas_and_the_bare_film_eV": {"before the top": {"r²SCAN+rVV10": -0.2, "r²SCAN": 0.05, "rev-vdW-DF2": -0.03, "PBE0-D3(BJ)": -0.03}, "top": {"r²SCAN+rVV10": 2.37, "r²SCAN": 2.62, "rev-vdW-DF2": 2.45, "PBE0-D3(BJ)": 2.56}, "products": {"r²SCAN+rVV10": 0.72, "r²SCAN": 0.96, "rev-vdW-DF2": 0.94, "PBE0-D3(BJ)": 0.86}}, "barrier_eV": {"r²SCAN+rVV10": 2.57, "r²SCAN": 2.57, "rev-vdW-DF2": 2.48, "PBE0-D3(BJ)": 2.59}, "r²SCAN+rVV10": {"zero-point_energies_to_add_eV": {"before the top": 0.11, "top": -0.01, "products": 0.15}, "top's_imaginary_wavenumber_with_the_rest_of_the_film_held_per_cm": 953, "bare_film": {"M's_neighbours_Å": "O 1.62, O 1.63, O 1.64, C 1.89", "X's_neighbours_Å": "Si 1.87, Si 1.89, Si 1.92, Si 1.94", "angles_at_X_from_M_degrees": [107, 114, 117], "distances_Å": {"M–X": 1.89}, "Bader_charges": {"M": 3.14, "X": -2.74}, "gap_at_Γ_eV": {"r²SCAN+rVV10": 5.45, "PBE0-D3(BJ)": 7.16}}, "before the top": {"distances_Å": {"M–X": 1.9, "M–Y": 2.8, "Y–H": 0.96, "X–H": 3.44}, "Bader_charges": {"M": 3.14, "X": -2.73, "Y": -1.28, "H": 0.62}, "Y's_neighbours_Å": "H 0.96, H 0.97", "gap_at_Γ_eV": {"r²SCAN+rVV10": 5.48, "PBE0-D3(BJ)": 7.17}}, "top": {"distances_Å": {"M–X": 2.31, "M–Y": 1.87, "Y–H": 1.27, "X–H": 1.32}, "Bader_charges": {"M": 3.17, "X": -2.47, "Y": -1.35, "H": 0.36}, "gap_at_Γ_eV": {"r²SCAN+rVV10": 5.47, "PBE0-D3(BJ)": 7.22}}, "products": {"distances_Å": {"M–X": 3.12, "M–Y": 1.64, "Y–H": 2.06, "X–H": 1.07}, "Bader_charges": {"M": 3.24, "X": -2.12, "Y": -1.48, "H": 0.01}, "Y's_neighbours_Å": "H 0.97, Si 1.64", "gap_at_Γ_eV": {"r²SCAN+rVV10": 5.53, "PBE0-D3(BJ)": 7.25}}, "atoms_about_M_at_the_top_Å": "Si(M) 0.00 0.00 0.00; O -0.59 0.34 -1.47; O 1.55 0.34 0.48; O 0.13 -1.65 -0.11; H(H) -1.06 0.80 1.19; O(Y) -0.49 1.72 0.54; C(X) -1.47 -0.33 1.74; H 0.08 2.27 1.11; Si 1.94 0.95 1.91; O 1.06 0.18 3.01; Si -0.32 -0.66 3.21; Si -2.64 -1.86 1.57; O -1.57 -3.04 1.20; Si -2.50 1.16 2.35; O -3.09 1.72 0.99; O 1.55 2.52 2.25; O -1.86 2.79 -1.65; O -1.59 2.18 3.23; O -1.00 -0.01 4.52; O -3.29 -1.77 3.09; O -3.75 0.83 3.32", "rates": {"25 °C": {"log10_prefactor_per_s": 14.4, "log10_rate_once_there_per_s": -29.0, "log10_rate_at_1_bar_per_s": -34.8, "its_range_over_the_methods": [-39.0, -34.8], "free_energy_of_reaction_eV": 1.33}, "400 °C": {"log10_prefactor_per_s": 13.2, "log10_rate_once_there_per_s": -6.0, "log10_rate_at_1_bar_per_s": -12.9, "its_range_over_the_methods": [-14.8, -12.9], "free_energy_of_reaction_eV": 1.99}, "900 °C": {"log10_prefactor_per_s": 12.8, "log10_rate_once_there_per_s": 1.8, "log10_rate_at_1_bar_per_s": -5.3, "its_range_over_the_methods": [-6.3, -5.3], "free_energy_of_reaction_eV": 2.83}}}}, {"cell": 1, "atoms_M_and_X": [24, 43], "chosen_for": "a low top", "outcome": "The path has one saddle.", "over_the_free_gas_and_the_bare_film_eV": {"before the top": {"r²SCAN+rVV10": -0.6, "r²SCAN": -0.4, "rev-vdW-DF2": -0.51, "PBE0-D3(BJ)": -0.5}, "top": {"r²SCAN+rVV10": 0.42, "r²SCAN": 0.62, "rev-vdW-DF2": 0.66, "PBE0-D3(BJ)": 0.46}, "products": {"r²SCAN+rVV10": -1.4, "r²SCAN": -1.23, "rev-vdW-DF2": -1.02, "PBE0-D3(BJ)": -1.33}}, "barrier_eV": {"r²SCAN+rVV10": 1.02, "r²SCAN": 1.02, "rev-vdW-DF2": 1.17, "PBE0-D3(BJ)": 0.96}, "r²SCAN+rVV10": {"zero-point_energies_to_add_eV": {"before the top": 0.08, "top": 0.08, "products": 0.12}, "top's_imaginary_wavenumber_with_the_rest_of_the_film_held_per_cm": 291, "bare_film": {"M's_neighbours_Å": "O 1.64, O 1.65, O 1.70, C 1.94", "X's_neighbours_Å": "Si 1.87, Si 1.89, Si 1.92, Si 1.94", "angles_at_X_from_M_degrees": [106, 110, 114], "distances_Å": {"M–X": 1.94}, "Bader_charges": {"M": 3.09, "X": -2.74}, "gap_at_Γ_eV": {"r²SCAN+rVV10": 5.45, "PBE0-D3(BJ)": 7.16}}, "before the top": {"distances_Å": {"M–X": 1.95, "M–Y": 2.88, "Y–H": 0.97, "X–H": 3.92}, "Bader_charges": {"M": 3.09, "X": -2.73, "Y": -1.28, "H": 0.64}, "Y's_neighbours_Å": "H 0.97, H 0.97", "gap_at_Γ_eV": {"r²SCAN+rVV10": 5.5, "PBE0-D3(BJ)": 7.22}}, "top": {"distances_Å": {"M–X": 2.88, "M–Y": 1.76, "Y–H": 1.0, "X–H": 1.93}, "Bader_charges": {"M": 3.22, "X": -2.73, "Y": -1.42, "H": 0.67}, "gap_at_Γ_eV": {"r²SCAN+rVV10": 4.14, "PBE0-D3(BJ)": 5.77}}, "products": {"distances_Å": {"M–X": 3.2, "M–Y": 1.64, "Y–H": 2.24, "X–H": 1.08}, "Bader_charges": {"M": 3.24, "X": -2.12, "Y": -1.47, "H": 0.01}, "Y's_neighbours_Å": "H 0.97, Si 1.64", "gap_at_Γ_eV": {"r²SCAN+rVV10": 5.61, "PBE0-D3(BJ)": 7.32}}, "atoms_about_M_at_the_top_Å": "Si(M) 0.00 0.00 0.00; O 1.30 -0.91 -0.17; O -0.35 0.41 1.53; O -1.47 -0.44 -0.61; O(Y) 0.07 1.26 -1.23; H(H) 0.64 2.03 -0.93; H -0.60 1.42 -1.93; Si -2.82 -0.30 0.33; C(X) 1.86 2.14 0.55; Si -1.37 1.57 2.13; O 3.15 0.51 -1.26; O -0.62 2.95 1.90; Si 0.74 3.42 1.10; Si 2.91 2.10 -0.90; Si 2.78 1.66 2.04; O 0.12 4.07 -0.25; O 2.30 2.79 -2.27; O -1.59 3.52 -2.20; O 2.00 2.25 3.34; O 1.34 4.51 2.18; O 4.38 2.77 -0.60; O 4.24 2.41 2.02", "rates": {"25 °C": {"log10_prefactor_per_s": 12.0, "log10_rate_once_there_per_s": -5.2, "log10_rate_at_1_bar_per_s": -5.2, "its_range_over_the_methods": [-8.0, -4.5], "free_energy_of_reaction_eV": -0.82}, "400 °C": {"log10_prefactor_per_s": 11.7, "log10_rate_once_there_per_s": 4.1, "log10_rate_at_1_bar_per_s": 1.1, "its_range_over_the_methods": [-0.7, 1.1], "free_energy_of_reaction_eV": -0.19}, "900 °C": {"log10_prefactor_per_s": 11.5, "log10_rate_once_there_per_s": 7.2, "log10_rate_at_1_bar_per_s": 2.8, "its_range_over_the_methods": [1.7, 2.8], "free_energy_of_reaction_eV": 0.61}}}}, {"cell": 2, "atoms_M_and_X": [13, 51], "chosen_for": "being typical", "outcome": "The path has one saddle. The barrier counts from another minimum of the molecule's, which lies 0.72 eV under the path's start. The products' lowest form is 1.76 eV under the path's own end.", "over_the_free_gas_and_the_bare_film_eV": {"before the top": {"r²SCAN+rVV10": 0.0, "r²SCAN": 0.23, "rev-vdW-DF2": 0.17, "PBE0-D3(BJ)": 0.13}, "top": {"r²SCAN+rVV10": 2.41, "r²SCAN": 2.63, "rev-vdW-DF2": 2.53, "PBE0-D3(BJ)": 2.5}, "products": {"r²SCAN+rVV10": -0.29, "r²SCAN": -0.06, "rev-vdW-DF2": -0.12, "PBE0-D3(BJ)": -0.17}}, "barrier_eV": {"r²SCAN+rVV10": 2.41, "r²SCAN": 2.4, "rev-vdW-DF2": 2.37, "PBE0-D3(BJ)": 2.37}, "r²SCAN+rVV10": {"zero-point_energies_to_add_eV": {"before the top": 0.12, "top": 0.01, "products": 0.14}, "top's_imaginary_wavenumber_with_the_rest_of_the_film_held_per_cm": 929, "bare_film": {"M's_neighbours_Å": "O 1.60, O 1.64, C 1.87, C 1.89", "X's_neighbours_Å": "Si 1.89, Si 1.96, Si 1.96, Si 1.97", "angles_at_X_from_M_degrees": [84, 103, 112], "distances_Å": {"M–X": 1.89}, "Bader_charges": {"M": 3.01, "X": -2.68}, "gap_at_Γ_eV": {"r²SCAN+rVV10": 5.29, "PBE0-D3(BJ)": 6.84}}, "before the top": {"distances_Å": {"M–X": 1.87, "M–Y": 3.44, "Y–H": 0.97, "X–H": 4.27}, "Bader_charges": {"M": 3.01, "X": -2.69, "Y": -1.3, "H": 0.64}, "Y's_neighbours_Å": "H 0.97, H 0.97", "gap_at_Γ_eV": {"r²SCAN+rVV10": 5.3, "PBE0-D3(BJ)": 6.84}}, "top": {"distances_Å": {"M–X": 2.43, "M–Y": 1.73, "Y–H": 1.19, "X–H": 1.32}, "Bader_charges": {"M": 3.04, "X": -2.48, "Y": -1.43, "H": 0.43}, "gap_at_Γ_eV": {"r²SCAN+rVV10": 4.55, "PBE0-D3(BJ)": 6.08}}, "products": {"distances_Å": {"M–X": 2.97, "M–Y": 1.66, "Y–H": 3.45, "X–H": 1.11}, "Bader_charges": {"M": 3.1, "X": -2.02, "Y": -1.51, "H": 0.07}, "Y's_neighbours_Å": "H 1.00, Si 1.66", "gap_at_Γ_eV": {"r²SCAN+rVV10": 5.23, "PBE0-D3(BJ)": 6.78}}, "atoms_about_M_at_the_top_Å": "Si(M) 0.00 0.00 0.00; O -1.03 1.04 0.62; O 0.64 0.83 -1.22; O(Y) -1.05 -0.73 -1.17; H(H) -0.87 -1.64 -0.43; C 1.49 -0.31 1.18; H -0.75 -0.68 -2.12; C(X) -0.54 -2.27 0.68; Si 1.78 1.91 -0.91; Si 2.65 -0.77 -0.26; Si -2.30 0.67 1.48; Si 0.76 -1.88 1.96; C 1.87 -1.95 -1.57; Si 0.49 -3.08 -0.81; Si -2.45 -2.26 0.73; O -0.07 -0.73 -3.47; O -0.60 -3.39 -1.99; O -3.40 -0.61 -1.99; O 1.89 -3.07 1.82; O -2.84 -3.11 -0.63; Si -2.21 -3.69 -2.00", "rates": {"25 °C": {"log10_prefactor_per_s": 14.3, "log10_rate_once_there_per_s": -26.4, "log10_rate_at_1_bar_per_s": -35.9, "its_range_over_the_methods": [-39.6, -35.9], "free_energy_of_reaction_eV": 0.31}, "400 °C": {"log10_prefactor_per_s": 13.1, "log10_rate_once_there_per_s": -5.0, "log10_rate_at_1_bar_per_s": -13.6, "its_range_over_the_methods": [-15.3, -13.6], "free_energy_of_reaction_eV": 1.0}, "900 °C": {"log10_prefactor_per_s": 12.6, "log10_rate_once_there_per_s": 2.3, "log10_rate_at_1_bar_per_s": -5.9, "its_range_over_the_methods": [-6.8, -5.9], "free_energy_of_reaction_eV": 1.88}}}}, {"cell": 2, "atoms_M_and_X": [28, 48], "chosen_for": "being typical", "outcome": "The path has one saddle. The products' lowest form is 0.13 eV under the path's own end.", "over_the_free_gas_and_the_bare_film_eV": {"before the top": {"r²SCAN+rVV10": 0.0, "r²SCAN": 0.23, "rev-vdW-DF2": 0.17, "PBE0-D3(BJ)": 0.13}, "top": {"r²SCAN+rVV10": 2.26, "r²SCAN": 2.5, "rev-vdW-DF2": 2.27, "PBE0-D3(BJ)": 2.46}, "products": {"r²SCAN+rVV10": 1.31, "r²SCAN": 1.53, "rev-vdW-DF2": 1.35, "PBE0-D3(BJ)": 1.52}}, "barrier_eV": {"r²SCAN+rVV10": 2.26, "r²SCAN": 2.27, "rev-vdW-DF2": 2.1, "PBE0-D3(BJ)": 2.33}, "r²SCAN+rVV10": {"zero-point_energies_to_add_eV": {"before the top": 0.12, "top": 0.0, "products": 0.15}, "top's_imaginary_wavenumber_with_the_rest_of_the_film_held_per_cm": 879, "bare_film": {"M's_neighbours_Å": "O 1.63, O 1.64, C 1.87, C 1.88", "X's_neighbours_Å": "Si 1.86, Si 1.87, Si 1.88, Si 1.89", "angles_at_X_from_M_degrees": [101, 105, 127], "distances_Å": {"M–X": 1.87}, "Bader_charges": {"M": 3.01, "X": -2.78}, "gap_at_Γ_eV": {"r²SCAN+rVV10": 5.29, "PBE0-D3(BJ)": 6.84}}, "before the top": {"distances_Å": {"M–X": 1.86, "M–Y": 3.3, "Y–H": 0.97, "X–H": 3.88}, "Bader_charges": {"M": 3.01, "X": -2.78, "Y": -1.3, "H": 0.64}, "Y's_neighbours_Å": "H 0.97, H 0.97", "gap_at_Γ_eV": {"r²SCAN+rVV10": 5.29, "PBE0-D3(BJ)": 6.84}}, "top": {"distances_Å": {"M–X": 2.25, "M–Y": 1.8, "Y–H": 1.27, "X–H": 1.3}, "Bader_charges": {"M": 3.02, "X": -2.53, "Y": -1.37, "H": 0.37}, "gap_at_Γ_eV": {"r²SCAN+rVV10": 4.96, "PBE0-D3(BJ)": 6.52}}, "products": {"distances_Å": {"M–X": 3.21, "M–Y": 1.62, "Y–H": 3.61, "X–H": 1.1}, "Bader_charges": {"M": 3.1, "X": -2.11, "Y": -1.5, "H": 0.01}, "Y's_neighbours_Å": "H 0.97, Si 1.62", "gap_at_Γ_eV": {"r²SCAN+rVV10": 5.28, "PBE0-D3(BJ)": 6.89}}, "atoms_about_M_at_the_top_Å": "Si(M) 0.00 0.00 0.00; O 0.03 0.81 -1.41; O -0.86 -1.40 -0.07; O(Y) -1.43 1.00 0.42; H(H) -0.59 1.01 1.38; C 1.79 -0.92 0.02; C(X) 0.56 0.91 1.99; H -2.17 0.48 0.78; Si -1.34 -2.01 1.37; Si 1.17 1.94 -1.65; Si 2.16 -0.78 -1.79; Si 1.27 -2.54 0.87; O -2.50 -0.92 1.62; Si 1.97 1.99 1.44; Si 1.06 -0.54 3.07; Si -0.50 2.17 2.93; O 2.65 -0.83 2.61; O -1.94 1.43 3.04; Si -0.31 3.86 0.50; O -1.67 3.58 -0.30; O -0.59 3.53 2.07; O 2.07 3.06 2.66; O 0.85 -0.07 4.65; O -0.07 2.37 4.46", "rates": {"25 °C": {"log10_prefactor_per_s": 14.5, "log10_rate_once_there_per_s": -23.8, "log10_rate_at_1_bar_per_s": -33.2, "its_range_over_the_methods": [-37.2, -33.2], "free_energy_of_reaction_eV": 1.92}, "400 °C": {"log10_prefactor_per_s": 13.3, "log10_rate_once_there_per_s": -3.7, "log10_rate_at_1_bar_per_s": -12.2, "its_range_over_the_methods": [-14.0, -12.2], "free_energy_of_reaction_eV": 2.58}, "900 °C": {"log10_prefactor_per_s": 12.9, "log10_rate_once_there_per_s": 3.1, "log10_rate_at_1_bar_per_s": -4.9, "its_range_over_the_methods": [-5.9, -4.9], "free_energy_of_reaction_eV": 3.43}}}}, {"cell": 3, "atoms_M_and_X": [34, 43], "chosen_for": "low products", "outcome": "The path has 3 saddles. The barrier counts from another minimum of the molecule's, which lies 0.48 eV under the path's start. The molecule rests on another atom than M, and the barrier includes its move from there, where it may split more easily. With the rest of the film held, the reacting atoms have no unstable vibration at the top, so their softest stands in for it, and any rate is rougher. The products' lowest form is 0.46 eV under the path's own end.", "over_the_free_gas_and_the_bare_film_eV": {"before the top": {"r²SCAN+rVV10": -0.78, "r²SCAN": -0.58, "rev-vdW-DF2": -0.69, "PBE0-D3(BJ)": -0.7}, "top": {"r²SCAN+rVV10": 0.53, "r²SCAN": 0.74, "rev-vdW-DF2": 0.8, "PBE0-D3(BJ)": 0.55}, "products": {"r²SCAN+rVV10": -2.11, "r²SCAN": -1.92, "rev-vdW-DF2": -1.7, "PBE0-D3(BJ)": -2.01}}, "barrier_eV": {"r²SCAN+rVV10": 1.3, "r²SCAN": 1.32, "rev-vdW-DF2": 1.5, "PBE0-D3(BJ)": 1.25}, "r²SCAN+rVV10": {"zero-point_energies_to_add_eV": {"before the top": 0.15, "top": 0.13, "products": 0.14}, "each_step's_start,_saddle_and_end_over_the_path's_start,_at_the_search's_settings,_eV": [[0.0, 0.64, 0.62], [0.62, 0.81, 0.73], [0.73, 0.78, -1.33]], "bare_film": {"M's_neighbours_Å": "O 1.62, O 1.63, O 1.67, C 1.98", "X's_neighbours_Å": "Si 1.83, Si 1.84, Si 1.89, Si 1.98", "angles_at_X_from_M_degrees": [108, 108, 120], "distances_Å": {"M–X": 1.98}, "Bader_charges": {"M": 3.09, "X": -2.77}, "gap_at_Γ_eV": {"r²SCAN+rVV10": 5.06, "PBE0-D3(BJ)": 6.71}}, "before the top": {"distances_Å": {"M–X": 1.98, "M–Y": 4.92, "Y–H": 0.98, "X–H": 5.19}, "Bader_charges": {"M": 3.1, "X": -2.77, "Y": -1.32, "H": 0.65}, "Y's_neighbours_Å": "H 0.98, H 0.99, Si 2.00", "other_bonds_changed": {"made": {"Si–O(Y)": 1}}, "gap_at_Γ_eV": {"r²SCAN+rVV10": 5.14, "PBE0-D3(BJ)": 6.83}}, "top": {"distances_Å": {"M–X": 2.78, "M–Y": 1.77, "Y–H": 1.02, "X–H": 2.55}, "Bader_charges": {"M": 3.19, "X": -2.73, "Y": -1.43, "H": 0.68}, "gap_at_Γ_eV": {"r²SCAN+rVV10": 4.05, "PBE0-D3(BJ)": 5.64}}, "products": {"distances_Å": {"M–X": 3.92, "M–Y": 1.64, "Y–H": 3.89, "X–H": 1.1}, "Bader_charges": {"M": 3.25, "X": -2.18, "Y": -1.46, "H": 0.08}, "Y's_neighbours_Å": "H 0.97, Si 1.64", "gap_at_Γ_eV": {"r²SCAN+rVV10": 5.28, "PBE0-D3(BJ)": 6.93}}, "atoms_about_M_at_the_top_Å": "Si(M) 0.00 0.00 0.00; O 0.49 0.95 -1.20; O 0.74 -1.42 -0.24; O -1.60 -0.46 0.01; O(Y) -0.47 0.91 1.44; H -1.45 0.99 1.48; H(H) -0.02 1.74 1.84; C(X) 2.28 0.71 1.43; Si 0.52 -2.89 0.42; Si -2.28 -1.82 0.64; Si 1.96 1.08 -1.97; O -1.41 2.70 -0.17; O 1.10 -1.24 2.69; O 1.22 3.01 0.02; Si 2.02 2.44 1.32; Si 3.64 0.08 0.51; Si 2.19 -0.10 3.00; O 3.50 -1.51 0.19; O 0.86 2.76 2.50; O -1.36 -0.52 3.56; C 3.59 1.11 -1.04; O 1.61 0.82 4.21; Si 0.81 2.20 4.06; O 3.48 3.15 1.13; O -0.71 1.87 4.53; O 3.53 -0.79 3.59; O 5.22 0.29 1.13", "rates": {"25 °C": {"log10_prefactor_per_s": 12.8, "log10_rate_once_there_per_s": -9.2, "log10_rate_at_1_bar_per_s": -9.2, "its_range_over_the_methods": [-12.5, -8.2], "free_energy_of_reaction_eV": -1.51}, "400 °C": {"log10_prefactor_per_s": 12.7, "log10_rate_once_there_per_s": 2.9, "log10_rate_at_1_bar_per_s": -0.5, "its_range_over_the_methods": [-2.5, -0.5], "free_energy_of_reaction_eV": -0.85}, "900 °C": {"log10_prefactor_per_s": 12.6, "log10_rate_once_there_per_s": 7.0, "log10_rate_at_1_bar_per_s": 1.6, "its_range_over_the_methods": [0.4, 1.6], "free_energy_of_reaction_eV": -0.01}}}, "doubts": ["Some of these results are doubtful; see the notes after them."], "notes_on_the_results": {"doubts": ["The path's stretches weren't all joined by saddles' own descents, so it may have a further hump."]}}, {"cell": 3, "atoms_M_and_X": [36, 44], "chosen_for": "a low top", "outcome": "The path has one saddle. The barrier counts from another minimum of the molecule's, which lies 0.07 eV under the path's start. The products' lowest form is 0.21 eV under the path's own end.", "over_the_free_gas_and_the_bare_film_eV": {"before the top": {"r²SCAN+rVV10": -0.44, "r²SCAN": -0.25, "rev-vdW-DF2": -0.39, "PBE0-D3(BJ)": -0.36}, "top": {"r²SCAN+rVV10": 0.3, "r²SCAN": 0.52, "rev-vdW-DF2": 0.41, "PBE0-D3(BJ)": 0.4}, "products": {"r²SCAN+rVV10": -1.1, "r²SCAN": -0.89, "rev-vdW-DF2": -0.83, "PBE0-D3(BJ)": -0.97}}, "barrier_eV": {"r²SCAN+rVV10": 0.74, "r²SCAN": 0.77, "rev-vdW-DF2": 0.8, "PBE0-D3(BJ)": 0.76}, "r²SCAN+rVV10": {"zero-point_energies_to_add_eV": {"before the top": 0.07, "top": 0.1, "products": 0.15}, "top's_imaginary_wavenumber_with_the_rest_of_the_film_held_per_cm": 215, "bare_film": {"M's_neighbours_Å": "O 1.62, O 1.69, C 1.89, C 2.05", "X's_neighbours_Å": "Si 1.85, Si 1.91, Si 1.92, Si 2.05", "angles_at_X_from_M_degrees": [100, 101, 113], "distances_Å": {"M–X": 2.05}, "Bader_charges": {"M": 2.95, "X": -2.66}, "gap_at_Γ_eV": {"r²SCAN+rVV10": 5.06, "PBE0-D3(BJ)": 6.71}}, "before the top": {"distances_Å": {"M–X": 2.06, "M–Y": 3.12, "Y–H": 0.97, "X–H": 4.3}, "Bader_charges": {"M": 2.95, "X": -2.65, "Y": -1.22, "H": 0.62}, "Y's_neighbours_Å": "H 0.97, H 0.97", "gap_at_Γ_eV": {"r²SCAN+rVV10": 5.03, "PBE0-D3(BJ)": 6.71}}, "top": {"distances_Å": {"M–X": 3.03, "M–Y": 1.81, "Y–H": 1.0, "X–H": 1.94}, "Bader_charges": {"M": 3.04, "X": -2.67, "Y": -1.4, "H": 0.64}, "gap_at_Γ_eV": {"r²SCAN+rVV10": 3.92, "PBE0-D3(BJ)": 5.47}}, "products": {"distances_Å": {"M–X": 3.38, "M–Y": 1.64, "Y–H": 3.89, "X–H": 1.1}, "Bader_charges": {"M": 3.12, "X": -2.13, "Y": -1.44, "H": 0.06}, "Y's_neighbours_Å": "H 0.97, Si 1.64", "gap_at_Γ_eV": {"r²SCAN+rVV10": 5.09, "PBE0-D3(BJ)": 6.79}}, "atoms_about_M_at_the_top_Å": "Si(M) 0.00 0.00 0.00; O 1.30 -0.94 0.20; O -0.36 0.18 1.61; O(Y) -0.15 -0.56 -1.71; C -0.40 1.80 -0.34; H(H) -1.14 -0.66 -1.78; H 0.32 -1.42 -1.91; Si -1.00 1.70 1.45; O -1.26 -2.32 -0.07; Si 1.24 2.63 -0.44; Si 1.66 -2.48 -0.05; C(X) -2.86 -0.33 -0.94; O 1.26 -2.79 -1.61; Si -2.88 -1.99 -0.29; Si -3.49 0.95 0.22; O -1.91 1.50 -2.82; Si -2.91 0.17 -2.69; O -3.59 -1.93 1.24; C -3.38 2.61 -0.68; O -2.25 -1.04 -3.67; O -5.01 0.72 0.80", "rates": {"25 °C": {"log10_prefactor_per_s": 10.8, "log10_rate_once_there_per_s": -1.7, "log10_rate_at_1_bar_per_s": -2.1, "its_range_over_the_methods": [-5.6, -2.1], "free_energy_of_reaction_eV": -0.49}, "400 °C": {"log10_prefactor_per_s": 10.6, "log10_rate_once_there_per_s": 5.1, "log10_rate_at_1_bar_per_s": 1.5, "its_range_over_the_methods": [-0.2, 1.5], "free_energy_of_reaction_eV": 0.17}, "900 °C": {"log10_prefactor_per_s": 10.5, "log10_rate_once_there_per_s": 7.3, "log10_rate_at_1_bar_per_s": 2.8, "its_range_over_the_methods": [1.8, 2.8], "free_energy_of_reaction_eV": 1.02}}}}], "run_times": ["r²SCAN+rVV10 relaxation of the film alone, in VASP, 3 runs (116 atoms): 166 to 203 s each on 16 vCPUs (Intel Xeon).", "a search for the reaction's paths with the learned potential PET-MAD and D3(BJ), 3 runs (119 atoms): 5,564 to 7,492 s each on 8 vCPUs (AMD EPYC).", "r²SCAN+rVV10 search for the saddle and its two sides, in VASP, with the learned potential PET-MAD choosing the steps, 6 runs (119 atoms): 1,725 to 4,129 s each on 16 vCPUs (AMD EPYC, Intel Xeon).", "r²SCAN+rVV10 relaxation of the products, in VASP, with the learned potential PET-MAD choosing the steps, 6 runs (119 atoms): 171 to 271 s each on 16 vCPUs (AMD EPYC, Intel Xeon).", "single points in r²SCAN+rVV10, then rev-vdW-DF2, then r²SCAN, then PBE0-D3(BJ), in VASP, 22 runs (3 to 119 atoms): 158 to 2,057 s each on 16 vCPUs (AMD EPYC, Intel Xeon).", "r²SCAN+rVV10 vibrations of the reacting atoms, by finite differences, in VASP, 24 runs (116 to 119 atoms): 534 to 2,866 s each on 16 vCPUs (AMD EPYC, Intel Xeon).", "r²SCAN+rVV10 single points with no spin, opposed spins and as a triplet, in VASP, 12 runs (119 atoms): 436 to 883 s each on 16 vCPUs (AMD EPYC, Intel Xeon).", "r²SCAN+rVV10 relaxation of the film once the gas is taken out, in VASP, with the learned potential PET-MAD choosing the steps, 6 runs (116 atoms): 208 to 356 s each on 16 vCPUs (AMD EPYC, Intel Xeon).", "r²SCAN+rVV10 relaxation and vibrations of the free gas, in VASP (3 atoms): 507 s on 16 vCPUs (Intel Xeon)."]}